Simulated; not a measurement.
{"guest": "H", "face": "Ru(10-10)", "about": "H in place of Ru, from the face inwards. That bears on whether it gathers at the face of a growing film of Ru, or is buried in it.", "method": "Plane-wave PAW DFT in VASP 6.6.1, with its usual datasets at 450 eV. rev-vdW-DF2 made the structures, from the proposals of the learned potential PET-MAD. RPBE, BEEF-vdW and r²SCAN+rVV10 are single points on those, with all lengths scaled to each one's own lattice. The face is an ideal one, in a small cell with no other defect, and energies are electronic unless they say otherwise. The slab is Ru60, 10.0 Å thick with its lowest 18 atoms held, in a cell of 0.69 nm² by 23.7 Å. Its k-mesh is 3×3 for structures and 4×4 shifted for energies, which are extrapolated from a Gaussian smearing of 0.2 eV, and have a dipole correction. The slab's runs have no spin, and each state was tested for a magnet from one start in rev-vdW-DF2. Against rev-vdW-DF2's, lengths are +0.9% in RPBE, +0.8% in BEEF-vdW, -0.3% in r²SCAN+rVV10. The guest is counted from ½ H2, in the gas, and the atom that it replaces from solid Ru.", "search": "One Ru atom was replaced in each of 4 of its planes. At each site, PET-MAD relaxed 32 starts up to 1.5 Å off the site, and DFT the lowest one or two that stayed within 2.4 Å of it and left the other atoms on theirs. Any structure in which whole planes of the film had slid was set aside, even if lower, since these values are for the unfaulted film. The guest may be lower between the atoms, on top of the face, or where a neighbour has filled the site, none of which is sought here, and nor is any barrier.", "known_errors": ["Our check against measurements, mostly quoted ones, had only lone atoms in pure metals, with no halogen and only two on a lattice site. It added the interstitials' zero-point energies. For the deepest H's energy against the enthalpy of solution in the bulk, in 14 cases (H), rev-vdW-DF2 was off by a mean 0.11 eV (24% of their mean size), and by 21% in the changes between them, which met our mark. The first figure is 42% in RPBE, 52% in BEEF-vdW and 23% in r²SCAN+rVV10. For the face's state against the deepest, beside the enthalpy of segregation, in 15 cases (C, S, Si and H), rev-vdW-DF2 was off by a mean 0.29 eV (23% of their mean size), and by 56% in the changes between them, which missed our mark. The first figure is 25% in RPBE, 25% in BEEF-vdW and 30% in r²SCAN+rVV10. Those on a lattice site were off by 0.70 eV (50%) and 0.75 eV (79%), against measurements that we had marked beforehand as weak.", "In random samples, the differences between a case's states and tops moved by a mean 0.01 eV (1% of their mean size) and at most 0.10 eV, in 174 cases, with two more k-points each way in rev-vdW-DF2. Lone atoms' formation energies then moved by a mean 0.01 eV (1% of their mean size) and at most 0.14 eV, in 171 cases. The Bader charges' grid wasn't tested.", "Our DFT code, a second code with its own datasets, differed on the energies between states and tops by a mean 0.02 eV (1% of their mean size) and at most 0.14 eV, in 122 cases, and in r²SCAN+rVV10 by a mean 0.02 eV (1% of their mean size) and at most 0.15 eV, in 122 cases. It didn't repeat the formation energies.", "On lattice sites, a larger slab moved those differences in rev-vdW-DF2 by a mean 0.11 eV (13% of their mean size) and at most 0.53 eV, in 18 cases, and the formation energies by a mean 0.09 eV (5% of their mean size) and at most 0.59 eV, in 20 cases.", "Between the atoms, a larger slab moved those differences in rev-vdW-DF2 by a mean 0.08 eV (4% of their mean size) and at most 0.37 eV, in 9 cases, and the formation energies by a mean 0.05 eV (4% of their mean size) and at most 0.20 eV, in 9 cases.", "With three times the starts, on the same potential, 1 of 119 states and 1 of 15 tops were new or over 0.05 eV lower."], "sites": [{"site_under_the_outermost_atoms_Å": 0.0, "the_guest_lies": "at the side of the vacancy, whose own cost these energies include", "formation_energy_eV": {"rev-vdW-DF2": 0.57, "RPBE": 0.65, "BEEF-vdW": 0.67, "r²SCAN+rVV10": 0.55, "range": "0.12 eV, 20% of their mean size", "signs": "agree"}, "energy_over_that_at_4.6_Å_eV": {"rev-vdW-DF2": -1.99, "RPBE": -1.8, "BEEF-vdW": -1.97, "r²SCAN+rVV10": -2.0, "range": "0.20 eV, 10% of their mean size", "signs": "agree"}, "in_rev-vdW-DF2": {"move_off_the_site_Å": 1.73, "height_over_the_clean_face's_outermost_atoms_Å": 0.64, "nearest_neighbours_Å": {"Ru": [1.8, 1.81]}, "bader_charge_e": -0.22, "largest_move_of_a_film_atom_Å": 0.07, "it_and_its_neighbours_Å": "H 0.00 0.00 0.64; Ru 1.42 -0.89 -0.01; Ru -0.05 1.23 -0.68"}}, {"site_under_the_outermost_atoms_Å": 0.7, "the_guest_lies": "at the side of the vacancy, whose own cost these energies include", "formation_energy_eV": {"rev-vdW-DF2": 1.15, "RPBE": 1.13, "BEEF-vdW": 1.16, "r²SCAN+rVV10": 1.11, "range": "0.05 eV, 4% of their mean size", "signs": "agree"}, "energy_over_that_at_4.6_Å_eV": {"rev-vdW-DF2": -1.41, "RPBE": -1.33, "BEEF-vdW": -1.48, "r²SCAN+rVV10": -1.45, "range": "0.15 eV, 11% of their mean size", "signs": "agree"}, "in_rev-vdW-DF2": {"move_off_the_site_Å": 2.34, "height_over_the_clean_face's_outermost_atoms_Å": 1.05, "nearest_neighbours_Å": {"Ru": [1.81, 1.81]}, "bader_charge_e": -0.26, "largest_move_of_a_film_atom_Å": 0.06, "it_and_its_neighbours_Å": "H 0.00 0.00 1.05; Ru -1.36 0.55 -0.02; Ru 1.36 0.55 -0.02"}}, {"site_under_the_outermost_atoms_Å": 3.0, "the_guest_lies": "at the side of the vacancy, whose own cost these energies include", "formation_energy_eV": {"rev-vdW-DF2": 2.55, "RPBE": 2.45, "BEEF-vdW": 2.6, "r²SCAN+rVV10": 2.54, "range": "0.15 eV, 6% of their mean size", "signs": "agree"}, "energy_over_that_at_4.6_Å_eV": {"rev-vdW-DF2": -0.01, "RPBE": -0.01, "BEEF-vdW": -0.03, "r²SCAN+rVV10": -0.02, "range": "0.02 eV, of values near zero", "signs": "too near zero to tell"}, "in_rev-vdW-DF2": {"move_off_the_site_Å": 1.18, "height_over_the_clean_face's_outermost_atoms_Å": -4.14, "nearest_neighbours_Å": {"Ru": [1.86, 1.86, 1.89]}, "bader_charge_e": -0.14, "largest_move_of_a_film_atom_Å": 0.05, "it_and_its_neighbours_Å": "H 0.00 0.00 -4.14; Ru -1.38 0.32 -5.36; Ru 1.38 0.32 -5.36; Ru 0.00 -1.84 -4.57"}}, {"site_under_the_outermost_atoms_Å": 4.6, "the_guest_lies": "at the side of the vacancy, whose own cost these energies include", "formation_energy_eV": {"rev-vdW-DF2": 2.56, "RPBE": 2.46, "BEEF-vdW": 2.63, "r²SCAN+rVV10": 2.56, "range": "0.17 eV, 7% of their mean size", "signs": "agree"}, "in_rev-vdW-DF2": {"move_off_the_site_Å": 1.14, "height_over_the_clean_face's_outermost_atoms_Å": -4.59, "nearest_neighbours_Å": {"Ru": [1.85, 1.86, 1.87]}, "bader_charge_e": -0.14, "largest_move_of_a_film_atom_Å": 0.06, "it_and_its_neighbours_Å": "H 0.00 0.00 -4.59; Ru 1.36 0.99 -5.37; Ru -1.36 0.99 -5.37; Ru 0.00 0.99 -3.01"}}], "doubts": ["Some of these results are doubtful; see the notes after them."], "notes_on_the_results": {"doubts": ["The state at 0.0 Å isn't the lowest that was found. A structure with the guest over 2.4 Å from the site lies 0.08 eV lower, in rev-vdW-DF2 on the structures' mesh, and such structures weren't sought for themselves."]}, "run_times": ["rev-vdW-DF2 single points on a crystal at several volumes in VASP (2 atoms): 370 s on 16 vCPUs (AMD EPYC).", "RPBE single points on a crystal at several volumes in VASP (2 atoms): 45 s on 16 vCPUs (AMD EPYC).", "BEEF-vdW single points on a crystal at several volumes in VASP (2 atoms): 384 s on 16 vCPUs (AMD EPYC).", "r²SCAN+rVV10 single points on a crystal at several volumes in VASP (2 atoms): 132 s on 16 vCPUs (AMD EPYC).", "a search with the learned potential PET-MAD, 5 runs (60 atoms): 47 to 96 s each on 16 vCPUs (AMD EPYC, Intel Xeon).", "rev-vdW-DF2 relaxation of a slab in VASP, with the learned potential PET-MAD choosing the steps, 11 runs (60 atoms): 1,081 to 1,773 s each on 16 vCPUs (AMD EPYC, Intel Xeon).", "rev-vdW-DF2 single point on a slab in VASP, with Bader's charges by critic2, 9 runs (60 atoms): 726 to 1,452 s each on 16 vCPUs (AMD EPYC, Intel Xeon).", "RPBE, BEEF-vdW and r²SCAN+rVV10 single points on a slab in VASP, 5 runs (60 atoms): 2,669 to 5,430 s each on 16 vCPUs (AMD EPYC, Intel Xeon).", "rev-vdW-DF2 test for spin in VASP, 5 runs (60 atoms): 1,815 to 3,152 s each on 16 vCPUs (AMD EPYC, Intel Xeon).", "rev-vdW-DF2 relaxation of a molecule, and its single points in four functionals, in VASP (2 atoms): 132 s on 16 vCPUs (AMD EPYC)."]}